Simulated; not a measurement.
{"formula": "Ba3Pd", "space_group": "Cmcm", "property": "Bader charges", "method": {"name": "r²SCAN+rVV10, with Bader's analysis of the density", "program": "our DFT code", "known_error": "In our tests on over 100 crystals, our DFT code's and VASP's mean charges of an element differed by 0.01 e in the median, and by about 0.3 e at most, in perchlorates, where our DFT code's match a calculation with all the electrons."}, "notes": ["Sites are numbered by element in the order of the structure's list, and are given only where an element's atoms differ by 0.05 e or more.", "A Bader charge is not an oxidation state: in a salt it's usually smaller, and in an alloy it also counts how the atoms share the space.", "Our own script averages the atoms' charges, and gives any maximum of the density on a bond between two like atoms of a non-metal or metalloid to those atoms.", "Electrons between the atoms, as in an electride, count as an atom's unless the density has a maximum there."], "values": {"mean_charges_e": {"Ba": 0.62, "Pd": -1.87}, "charges_of_unlike_sites_e": {"Ba1": 0.5, "Ba2": 0.69}, "mean_basin_volumes_Å3": {"Ba": 45.0, "Pd": 44.1}}, "structure": {"cell": {"a": 4.391, "b": 14.734, "c": 11.084}, "sites": [["Ba", "4c", 0, 0.0943, 0.25], ["Ba", "8f", 0, 0.3535, 0.0753], ["Pd", "4c", 0, 0.7443, 0.25]], "relaxed_in": "r²SCAN+rVV10", "starting_structure": "a calculated one from the Alexandria database"}, "ground_state": {"method": "r²SCAN+rVV10", "program": "our DFT code", "energy_above_hull_meV_per_atom": 29, "magnetic_order": "none"}, "run_times": {"this_property": ["Our DFT code, r²SCAN+rVV10 single point with Bader charges (8 atoms, 288 k-points): 14 s on 16 vCPUs (AMD EPYC)."]}}